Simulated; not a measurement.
{"material": "amorphous Zn₆₄In₃₆ oxide", "nominal_atomic_percent": {"In": 16.51, "O": 54.13, "Zn": 29.36}, "how_its_cells_were_made": "The learned potential PET-MAD-S 1.6 cooled 6 melts of about 97 atoms (starting temperature 3000 to 3300 K) at 68 to 590 K/ps, with its pressure corrected to DFT's, to 45% of their starting temperature, and then to 300 K in a few ps. VASP, in r²SCAN+rVV10 without spin, then relaxed each glass's atoms and volume at 0 K. Springs kept the hot anions from pairing. So fast a quench leaves more disorder than a real glass has, and the composition may really crystallise or unmix.", "cell": "Number 1 of 6. One cell's values scatter about the glass's.", "atoms_in_the_cell": {"In": 16, "O": 53, "Zn": 29}, "structure": {"method": "A learned potential's quench, last relaxed in r²SCAN+rVV10 by our DFT code.", "cubic_cell_side_angstrom": 10.7, "positions_angstrom": {"In": [[10.0, 4.57, 5.9], [10.61, 10.43, 3.98], [9.69, 2.21, 7.92], [10.55, 6.77, 8.86], [2.81, 5.42, 10.12], [5.34, 2.66, 8.48], [0.06, 7.97, 1.39], [10.27, 9.62, 7.06], [5.04, 5.87, 7.84], [4.97, 8.21, 1.28], [4.75, 1.01, 0.98], [7.57, 7.39, 6.5], [7.6, 1.23, 5.6], [1.83, 0.05, 1.31], [5.76, 4.99, 0.75], [7.7, 8.25, 9.61]], "O": [[9.78, 5.07, 8.01], [0.13, 1.45, 1.05], [1.24, 6.63, 2.56], [3.86, 5.37, 4.22], [8.73, 0.37, 7.24], [5.36, 7.38, 6.39], [1.07, 10.66, 5.93], [1.44, 9.38, 2.91], [5.61, 0.99, 9.73], [9.4, 7.29, 10.54], [6.25, 2.7, 4.6], [1.49, 3.95, 9.66], [8.1, 1.94, 1.78], [5.44, 4.08, 6.83], [5.6, 2.89, 1.14], [8.98, 8.14, 7.86], [9.44, 9.52, 2.29], [8.8, 0.78, 4.06], [3.74, 9.42, 0.18], [6.58, 7.28, 0.44], [7.18, 9.03, 5.06], [9.1, 6.9, 2.68], [3.43, 0.65, 2.61], [1.03, 8.13, 7.71], [7.8, 4.68, 0.1], [2.59, 7.99, 5.29], [0.74, 9.49, 0.05], [2.93, 5.63, 7.86], [0.77, 1.66, 3.7], [7.02, 6.35, 8.35], [9.72, 4.02, 3.69], [2.02, 3.9, 2.1], [3.39, 2.18, 7.77], [6.0, 1.04, 6.97], [3.04, 9.95, 8.27], [7.79, 2.69, 8.94], [0.62, 3.1, 6.81], [0.29, 0.79, 8.72], [8.59, 3.03, 6.29], [4.82, 4.55, 9.55], [4.37, 10.22, 5.29], [4.58, 8.3, 3.28], [4.02, 6.19, 1.0], [6.1, 10.22, 1.93], [8.27, 10.27, 10.26], [3.17, 2.47, 4.99], [8.11, 5.7, 5.45], [6.26, 9.24, 8.39], [2.81, 1.42, 0.01], [1.48, 6.98, 10.23], [10.09, 8.62, 5.06], [6.63, 4.98, 2.67], [0.82, 5.76, 5.23]], "Zn": [[0.88, 7.55, 4.3], [6.7, 2.97, 2.78], [4.25, 1.32, 6.07], [3.0, 5.65, 2.57], [5.58, 9.44, 6.59], [1.37, 1.87, 5.57], [2.57, 2.35, 3.15], [4.33, 7.09, 4.78], [4.56, 3.82, 4.95], [7.05, 4.11, 5.81], [5.87, 9.73, 3.79], [7.65, 2.69, 0.15], [3.16, 9.64, 3.78], [4.69, 10.0, 9.26], [8.28, 5.34, 3.51], [9.76, 2.2, 2.81], [8.57, 8.45, 3.74], [8.01, 10.65, 1.6], [2.53, 9.47, 6.51], [7.29, 0.37, 8.67], [1.38, 2.83, 0.48], [8.08, 4.79, 8.88], [10.09, 0.2, 10.38], [2.16, 3.72, 7.82], [0.6, 4.89, 3.14], [1.92, 6.64, 6.58], [2.08, 8.73, 9.52], [8.24, 6.27, 1.08], [2.24, 1.02, 8.86]]}}, "density": {"method": "The volume that VASP's r²SCAN+rVV10 gave after the learned potential's quench.", "known_error": "It was 4% from the measured density (root mean square) in 45 oxide glasses and dense films.", "g_per_cm3": 6.21}, "thermal_conductivity": {"method": "Calculated by the harmonic theory of Allen and Feldman, in r²SCAN+rVV10 without spin, by our plane-wave PAW DFT code. That relaxed the cell's atoms again at its volume, to 0.003 eV/Å, and found its force constants by perturbation theory, at 500 eV and Γ. They were interpolated to 4×4×4 wavevectors, with the long-ranged forces of the Born charges. A mode's diffusivity sums its couplings to the others by the heat flux, and we gave that sum's delta function a Gaussian's standard deviation of 0.96 meV, which is four spacings of the lower half of the modes. The modes have Bose–Einstein statistics, and the structure is frozen at every temperature. Anharmonicity, the long free paths of sound waves, any electrons' heat and a film's interfaces are left out.", "known_error": "It usually reads low, and it failed its check on films. For about 55 bulk oxide glasses at room temperature, it gave a median 0.8 of the measured value, and 0.65 to 1.1 for eight in ten. About a quarter of those were measured as diffusivities, which we multiplied by our own heat capacities. For 19 oxide and nitride films the median was 0.8 too, but that range was 0.5 to 1.6, and it predicted the changes between one laboratory's films no better than assuming none. In–Zn and In–Ga–Zn oxides read 0.45 to 0.75, and no oxide of Hf or Zr could be checked. Other temperatures are nearly unchecked, and the cold values can be much lower still, as Si₃N₄'s was at 100 K.", "at_300_k_w_per_m_k": 0.798, "along_x_y_and_z_at_300_k_w_per_m_k": [0.821, 0.752, 0.822], "by_temperature_w_per_m_k": {"100 K": 0.47, "150 K": 0.605, "200 K": 0.696, "250 K": 0.757, "300 K": 0.798, "400 K": 0.847, "500 K": 0.873, "600 K": 0.889}}, "dielectric_response": {"method": "Perturbation theory in r²SCAN+rVV10 by our DFT code, on a shifted 2×2×2 mesh, with the ions' part from the harmonic modes at Γ. One soft mode can dominate that part in a cell.", "known_error": "These weren't themselves checked against measurements. In 356 oxide cells both constants were a median 2% above those of a method in VASP, whose static constant erred by about 25% against measured oxides. That one was 1.6 to 1.8 times too high for five of nine films with much La or Zr, and only 0.4 to 0.6 of the four highest measured constants, those of Nb₂O₅, SrTa₂O₆, LaLuO₃ and a bismuth borate.", "electronic_dielectric_constant": 4.54, "static_dielectric_constant": 15.0, "mean_born_charges_e": {"In": 3.2, "O": -2.12, "Zn": 2.11}}, "notes_on_the_results": {"remarks": ["1 of the 6 melts showed Bragg peaks at first, and ended amorphous only when cooled again, faster."]}, "run_times": ["r²SCAN+rVV10 relaxation, perturbation theory with a field and Allen–Feldman sums in our DFT code (98 atoms): 709 s on 16 vCPUs (AMD EPYC)."]}